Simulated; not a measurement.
{"material": "amorphous SiO₂/largely crystalline HfO₂ with an oxide layer of 50% Ca and 50% Sc", "family": "dipole layers between amorphous silica and largely crystalline hafnia", "design": {"dopant": "Sc", "codopant": "Ca", "share": 50}, "added_cations_1e14_per_cm2": {"Ca": 3.63, "Sc": 3.63}, "method": "Learned potentials made this structure. NEP89 quenched the two films, and PET-MAD relaxed them, and then, with every mass set to 25 u, melted the middle of the stack at 5000 K, held it at 3200 K for 4.5 ps, cooled it to 1400 K in 9 ps and then to 100 K, and relaxed it. r²SCAN at 500 eV (PAW, Γ point, dipole correction) then relaxed it for up to 12 steps, towards 0.12 eV/Å. Atoms tagged 0 stayed where the potentials put them, and those tagged 2 moved as one body. The undoped stacks' and crystalline oxides' values were calculated beforehand in the DFT code, with the same PAW files. A threshold shift is the vacuum step of a blank, which is the same stack with a layer of HfO₂, less this stack's.", "check_against_measurements": "This method missed its check: for six elements, differences between mean shifts were 0.32 V off, where 0.25 was allowed and predicting no change gives 0.44. That supports a large change's direction, and not its size. The other quantities are unchecked. No measured shift was compared for Ca. Measured with Sc alone, in other stacks: −0.05 V for a whole film of its oxide, with fixed charge taken out (Adachi et al., ECS Transactions 11(4), 157, 2007).", "limits": "There is no silicon channel, gate metal or fixed charge, and the layer was put at the interface by hand. The potentials have no explicit long-range electrostatics. PET-MAD's energies favour large dipoles more than r²SCAN's do, so it probably exaggerates differences between layers. The slab's free faces can set its gap. The melt's height is fixed by an assumed volume for each oxide, which the added thickness mostly repeats.", "note": "This is one small glass. Its step scatters from glass to glass by 0.6 to 1.2 V, depending on the layer, so only the mean of many is a prediction. A state's shares are as the DFT code divides it among the atoms, and another division would give other shares.", "zero_of_the_shifts": "The blank only adds HfO₂ to HfO₂, which should shift nothing, yet its vacuum step lies 0.26 ± 0.05 V from that of the stack with no layer, for an unknown cause. So the zero of these shifts is unsure by about that much, and those from the blank were mostly more negative than the measured ones.", "threshold_shift_of_all_cells_V": {"mean": -0.496, "standard_error": 0.076, "cells": 128, "mean_from_the_stack_with_no_layer": -0.231}, "r2SCAN": {"vacuum_step_hafnia_less_silica_eV": -1.049, "slab_gap_eV": 4.254, "highest_filled_state_shares": {"O": 0.96, "Si": 0.0, "Hf": 0.04, "Sc": 0.0, "Ca": 0.0}, "lowest_empty_state_shares": {"O": 0.39, "Si": 0.0, "Hf": 0.59, "Sc": 0.01, "Ca": 0.01}, "threshold_shift_V": 0.301, "largest_force_left_eV_per_angstrom": 0.101, "dopants": {"Ca": {"effective_coordination_number": 5.0, "oxygen_bond_angstrom": 2.364, "share_of_its_oxygens_on_Si": 0.52, "share_of_its_oxygens_on_Hf": 0.48}, "Sc": {"effective_coordination_number": 4.77, "oxygen_bond_angstrom": 2.065, "share_of_its_oxygens_on_Si": 0.53, "share_of_its_oxygens_on_Hf": 0.63}}, "Si_O_Si_bridges": 41, "oxygens_on_one_Si": 14, "O_O_bonds": 0}, "structure_from_the_learned_potentials": {"cell_angstrom": [10.5, 10.5, 28.0], "elements": "O Si Si O Si Si O O O O O O O O Si Si O Si O O Si O Si O O O O O O O O O Si Si Si Si O Si O O O O O O O O O Si Si Si O O Si O Si Si Si O O Si O Si O O O O O O O O Si O O O O Hf O Hf Hf O O Hf O O Hf O O O O O O O O O Hf O O O O Hf Hf O Hf Hf Hf O O Hf O Hf O O Hf Hf Hf O Hf O Hf Hf O Hf O O O O O O O O O O O O Hf O O Hf O O Hf Hf O O O O Sc Ca O O O Sc Sc Ca Sc Ca O O O Ca O O", "tags": "001111010100100111101010100001111000001110011111100001000101111000001001212112212111211222221112121212211222212222211212111111122121111222211212111111111111111111", "positions_angstrom": [[3.792, 8.636, 7.395], [7.759, 6.128, 5.662], [9.657, 1.009, 9.113], [1.657, 9.665, 11.981], [10.408, 8.716, 8.57], [1.48, 10.158, 10.505], [2.529, 9.743, 5.466], [4.058, 5.288, 9.594], [0.84, 8.974, 7.27], [9.646, 7.316, 8.754], [9.82, 1.981, 7.798], [0.315, 0.647, 5.778], [0.97, 8.725, 9.809], [5.934, 2.507, 5.372], [5.158, 8.145, 8.137], [3.498, 1.938, 14.033], [8.298, 3.598, 11.75], [3.179, 1.14, 8.823], [3.243, 1.714, 12.418], [5.305, 6.587, 7.754], [6.33, 1.293, 15.048], [7.894, 6.068, 7.273], [4.932, 5.142, 10.996], [7.062, 10.428, 5.326], [5.865, 0.439, 10.121], [6.581, 5.103, 5.214], [7.075, 1.338, 7.524], [5.059, 8.904, 5.089], [7.426, 7.683, 5.253], [5.196, 8.405, 9.726], [5.7, 10.328, 15.41], [8.529, 1.48, 10.075], [7.59, 4.076, 10.313], [0.003, 4.905, 5.801], [1.467, 10.311, 6.551], [2.9, 5.617, 5.595], [6.392, 8.9, 7.394], [5.436, 4.038, 5.68], [4.595, 3.657, 11.534], [4.517, 9.075, 12.052], [6.558, 2.929, 9.637], [0.161, 3.307, 5.648], [8.515, 2.015, 5.475], [6.521, 5.239, 10.709], [2.934, 0.722, 14.969], [0.553, 0.874, 10.012], [2.97, 2.419, 9.801], [9.021, 3.9, 13.252], [6.116, 1.52, 8.843], [7.073, 1.446, 5.906], [10.377, 5.223, 7.4], [4.625, 1.343, 8.104], [3.629, 8.592, 5.76], [8.71, 4.807, 9.403], [6.535, 8.962, 5.755], [9.963, 1.967, 6.178], [4.356, 5.309, 8.019], [1.993, 4.036, 11.678], [9.2, 5.596, 5.08], [3.116, 2.952, 11.341], [2.98, 10.349, 9.821], [5.64, 9.464, 10.955], [9.388, 9.953, 8.625], [1.372, 5.433, 5.127], [4.016, 4.548, 5.008], [2.956, 5.472, 7.221], [5.168, 4.098, 7.295], [2.117, 0.875, 7.625], [9.756, 5.39, 13.253], [3.246, 7.139, 5.188], [9.157, 5.873, 8.253], [7.446, 0.798, 13.955], [4.135, 7.468, 22.992], [9.86, 3.228, 16.511], [0.638, 10.282, 22.947], [5.814, 7.974, 18.944], [4.031, 8.826, 19.425], [0.637, 3.663, 21.457], [4.138, 8.914, 21.47], [2.147, 5.932, 17.656], [5.89, 5.078, 20.975], [2.621, 7.356, 19.019], [7.586, 8.775, 19.426], [2.223, 6.58, 13.601], [4.137, 3.662, 21.459], [0.972, 3.447, 19.294], [0.85, 5.339, 15.483], [5.889, 10.328, 20.985], [0.636, 5.028, 22.932], [7.635, 10.282, 22.946], [7.639, 5.029, 22.932], [2.388, 5.076, 20.976], [7.237, 3.496, 19.21], [8.106, 6.032, 15.755], [4.014, 9.898, 16.348], [7.635, 2.224, 22.988], [3.273, 8.611, 14.886], [7.635, 7.469, 22.99], [3.967, 0.787, 17.841], [5.886, 6.324, 22.562], [2.376, 6.817, 15.726], [4.135, 2.222, 22.99], [0.637, 8.916, 21.472], [0.746, 2.219, 15.449], [2.396, 1.92, 18.745], [2.388, 2.548, 21.175], [9.387, 7.801, 21.18], [7.637, 8.915, 21.471], [9.386, 10.328, 20.99], [5.736, 4.705, 18.789], [5.886, 7.801, 21.179], [2.386, 10.329, 20.987], [9.386, 6.323, 22.562], [9.385, 1.081, 22.571], [2.387, 6.324, 22.562], [1.135, 0.463, 18.449], [0.663, 4.48, 17.617], [0.637, 2.224, 22.986], [9.104, 7.365, 18.891], [5.886, 1.077, 22.569], [5.427, 8.333, 17.022], [6.158, 6.607, 16.094], [7.048, 6.47, 18.374], [1.93, 2.796, 17.002], [2.432, 3.147, 14.39], [6.016, 4.667, 16.8], [0.348, 0.304, 15.757], [9.386, 2.549, 21.176], [4.141, 10.28, 22.944], [6.284, 7.636, 14.31], [4.138, 5.028, 22.932], [9.731, 5.709, 18.075], [9.258, 8.586, 17.4], [4.461, 6.37, 19.01], [9.694, 6.731, 14.866], [9.388, 5.076, 20.974], [5.885, 2.549, 21.176], [7.636, 3.663, 21.457], [2.388, 7.802, 21.18], [4.273, 3.303, 19.256], [0.538, 9.439, 17.321], [2.387, 1.079, 22.57], [0.628, 8.129, 19.233], [0.637, 7.468, 22.991], [7.853, 3.701, 14.32], [2.518, 8.537, 17.317], [7.406, 9.209, 13.743], [5.969, 1.524, 18.934], [9.151, 8.364, 13.913], [6.871, 1.99, 16.403], [10.325, 2.961, 13.658], [4.401, 7.472, 13.599], [7.842, 3.771, 16.29], [7.297, 1.401, 11.8], [1.394, 4.722, 13.42], [2.933, 7.783, 10.939], [0.657, 7.976, 15.673], [4.322, 6.233, 15.339], [7.044, 9.452, 11.764], [1.263, 9.503, 14.062], [5.098, 2.141, 14.308], [4.425, 6.336, 11.91]]}, "structure_after_r2SCAN": {"cell_angstrom": [10.5, 10.5, 28.0], "elements": "O Si Si O Si Si O O O O O O O O Si Si O Si O O Si O Si O O O O O O O O O Si Si Si Si O Si O O O O O O O O O Si Si Si O O Si O Si Si Si O O Si O Si O O O O O O O O Si O O O O Hf O Hf Hf O O Hf O O Hf O O O O O O O O O Hf O O O O Hf Hf O Hf Hf Hf O O Hf O Hf O O Hf Hf Hf O Hf O Hf Hf O Hf O O O O O O O O O O O O Hf O O Hf O O Hf Hf O O O O Sc Ca O O O Sc Sc Ca Sc Ca O O O Ca O O", "tags": "001111010100100111101010100001111000001110011111100001000101111000001001212112212111211222221112121212211222212222211212111111122121111222211212111111111111111111", "positions_angstrom": [[3.792, 8.636, 7.395], [7.759, 6.128, 5.662], [9.554, 0.98, 9.079], [1.531, 9.677, 11.962], [10.396, 8.72, 8.549], [1.442, 10.215, 10.491], [2.529, 9.743, 5.466], [4.017, 5.327, 9.584], [0.84, 8.974, 7.27], [9.668, 7.305, 8.769], [9.82, 1.981, 7.798], [0.315, 0.647, 5.778], [0.958, 8.775, 9.779], [5.934, 2.507, 5.372], [5.158, 8.145, 8.137], [3.21, 2.114, 13.916], [8.174, 3.581, 11.654], [3.165, 1.222, 8.807], [2.945, 1.873, 12.308], [5.305, 6.587, 7.754], [6.008, 1.416, 14.959], [7.894, 6.068, 7.273], [4.832, 5.231, 11.014], [7.062, 10.428, 5.326], [5.736, 0.504, 10.138], [6.581, 5.103, 5.214], [7.075, 1.338, 7.524], [5.059, 8.904, 5.089], [7.426, 7.683, 5.253], [5.232, 8.424, 9.707], [5.313, 10.492, 15.32], [8.309, 1.366, 9.946], [7.468, 4.153, 10.269], [0.003, 4.905, 5.801], [1.467, 10.311, 6.551], [2.9, 5.617, 5.595], [6.392, 8.9, 7.394], [5.436, 4.038, 5.68], [4.467, 3.733, 11.519], [4.322, 9.144, 11.974], [6.475, 2.999, 9.596], [0.161, 3.307, 5.648], [8.515, 2.015, 5.475], [6.43, 5.314, 10.732], [2.567, 0.959, 14.884], [0.411, 0.876, 10.038], [2.884, 2.563, 9.686], [8.804, 3.96, 13.156], [6.124, 1.529, 8.848], [7.073, 1.446, 5.906], [10.377, 5.223, 7.4], [4.625, 1.343, 8.104], [3.629, 8.592, 5.76], [8.648, 4.851, 9.41], [6.535, 8.962, 5.755], [9.963, 1.967, 6.178], [4.356, 5.309, 8.019], [1.871, 4.253, 11.526], [9.2, 5.596, 5.08], [2.964, 3.112, 11.225], [2.928, 10.502, 9.867], [5.484, 9.506, 10.917], [9.348, 9.93, 8.555], [1.372, 5.433, 5.127], [4.016, 4.548, 5.008], [2.956, 5.472, 7.221], [5.168, 4.098, 7.295], [2.117, 0.875, 7.625], [9.484, 5.467, 13.116], [3.246, 7.139, 5.188], [9.157, 5.873, 8.253], [7.166, 0.903, 13.922], [3.711, 7.684, 22.807], [9.569, 3.378, 16.328], [0.213, 10.498, 22.762], [5.393, 8.154, 18.778], [3.618, 9.01, 19.247], [0.213, 3.879, 21.272], [3.713, 9.13, 21.285], [1.777, 6.117, 17.492], [5.465, 5.294, 20.791], [2.218, 7.538, 18.86], [7.17, 8.948, 19.244], [1.854, 6.766, 13.385], [3.712, 3.878, 21.275], [0.54, 3.635, 19.126], [0.564, 5.483, 15.297], [5.465, 10.544, 20.801], [0.212, 5.244, 22.747], [7.21, 10.498, 22.762], [7.215, 5.245, 22.748], [1.963, 5.292, 20.792], [6.829, 3.707, 19.042], [7.77, 6.112, 15.581], [3.608, 10.071, 16.225], [7.21, 2.44, 22.803], [2.884, 8.788, 14.735], [7.21, 7.685, 22.806], [3.576, 0.965, 17.724], [5.462, 6.54, 22.377], [2.056, 6.986, 15.573], [3.71, 2.438, 22.806], [0.213, 9.132, 21.288], [0.522, 2.328, 15.335], [2.014, 2.102, 18.622], [1.963, 2.764, 20.99], [8.963, 8.017, 20.996], [7.212, 9.131, 21.286], [8.961, 10.544, 20.806], [5.312, 4.878, 18.599], [5.462, 8.017, 20.994], [1.962, 10.545, 20.803], [8.962, 6.539, 22.378], [8.961, 1.297, 22.386], [1.962, 6.54, 22.377], [0.746, 0.665, 18.242], [0.298, 4.656, 17.448], [0.212, 2.44, 22.802], [8.706, 7.565, 18.708], [5.462, 1.293, 22.384], [5.009, 8.499, 16.865], [5.845, 6.75, 15.995], [6.63, 6.664, 18.135], [1.626, 3.011, 16.881], [2.194, 3.355, 14.274], [5.66, 4.796, 16.628], [-0.003, 0.429, 15.578], [8.961, 2.765, 20.992], [3.716, 10.496, 22.759], [6.035, 7.828, 14.259], [3.713, 5.244, 22.748], [9.366, 5.929, 17.839], [8.834, 8.795, 17.224], [4.054, 6.546, 18.857], [9.396, 6.785, 14.744], [8.963, 5.292, 20.79], [5.46, 2.765, 20.991], [7.211, 3.879, 21.273], [1.963, 8.018, 20.995], [3.857, 3.49, 19.08], [0.143, 9.601, 17.162], [1.962, 1.295, 22.385], [0.209, 8.321, 19.049], [0.212, 7.684, 22.806], [7.616, 3.752, 14.191], [2.137, 8.722, 17.169], [7.209, 9.334, 13.71], [5.591, 1.705, 18.735], [8.957, 8.449, 13.772], [6.536, 2.133, 16.31], [10.133, 3.059, 13.538], [4.191, 7.728, 13.514], [7.534, 3.908, 16.163], [7.118, 1.467, 11.753], [1.131, 4.83, 13.276], [2.373, 7.532, 11.227], [0.287, 8.07, 15.598], [4.002, 6.439, 15.214], [6.871, 9.524, 11.767], [0.729, 9.54, 13.91], [4.813, 2.276, 14.184], [4.278, 6.392, 11.944]]}, "run_times": ["melt and quench of 2 cells with the learned potential PET-MAD, 64 runs (162 atoms): 2,606 to 8,072 s each on 4 vCPUs (AMD EPYC, Intel Xeon).", "r²SCAN relaxation, 128 runs (162 atoms): 84 to 991 s each on 16 vCPUs (AMD EPYC, Intel Xeon).", "HSE06 single point, 4 runs (162 atoms): 425 to 813 s each on 16 vCPUs (AMD EPYC, Intel Xeon)."]}